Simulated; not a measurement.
{"formula": "K2NaTlBr4", "space_group": "P2/m", "property": "relaxed structure and formation energy", "method": {"name": "r²SCAN+rVV10", "program": "our DFT code"}, "notes": ["A learned potential took the relaxation's first steps, and DFT finished it. No distortion of lower symmetry was looked for, except any that an order of spins or orbitals brings, so the crystal may be unstable against one.", "The values with spin–orbit coupling rest on a further run, with no atom moved. All the others leave it out. In our tests on six compounds, our DFT code and VASP differed by 0.01 eV per atom on average in the coupling's effect on the formation energy.", "The hull is built from a list of measured and predicted phases of these elements, in the same method. Most of those were relaxed by a learned potential and then loosely by DFT, which in a few left the potential's cell as it was.", "Without spin–orbit coupling, which lowers free atoms of Tl, Pb, Bi and Po, the cohesive energy is too high.", "A label such as K1 counts that element's sites, in the structure's order.", "The formation energy is relative to bcc K, bcc Na, hcp Tl and solid Br₂.", "Our list of phases has no other structure of this formula, so none was compared.", "Without spin–orbit coupling, the gap in r²SCAN+rVV10 of a halide of Tl or Pb is typically about 10% too narrow.", "With spin–orbit coupling a gap in r²SCAN+rVV10 is usually too narrow, so it needn't be nearer the real one than the gap without."], "structure": {"cell": {"a": 7.811, "b": 4.525, "c": 7.954, "beta": 109.21}, "sites": [["K", "1a", 0, 0, 0], ["K", "1f", 0, 0.5, 0.5], ["Na", "1e", 0.5, 0.5, 0], ["Tl", "1g", 0.5, 0, 0.5], ["Br", "2m", 0.2652, 0, 0.7697], ["Br", "2n", 0.2556, 0.5, 0.2341]], "relaxed_in": "r²SCAN+rVV10", "before_relaxation": {"source": "a calculated one from the Alexandria database", "space_group": "P2/m", "cell": {"a": 8.004, "b": 4.639, "c": 8.088, "beta": 109.32}, "sites": [["K", "1a", 0, 0, 0], ["K", "1f", 0, 0.5, 0.5], ["Na", "1e", 0.5, 0.5, 0], ["Tl", "1g", 0.5, 0, 0.5], ["Br", "2m", 0.2641, 0, 0.7677], ["Br", "2n", 0.2568, 0.5, 0.2346]]}}, "values": {"formation_energy_eV_per_atom": -1.648, "energy_above_hull_meV_per_atom": 31, "cohesive_energy_eV_per_atom": 3.05, "band_gap_eV": 3.9, "gap_is_direct": false, "least_direct_gap_eV": 4.02, "density_g_per_cm3": 3.91, "volume_Å3_per_atom": 33.18, "magnetic_order": "none", "formation_energy_with_spin_orbit_eV_per_atom": -1.625, "band_gap_with_spin_orbit_eV": 3.68, "least_direct_gap_with_spin_orbit_eV": 3.8, "dimensions_of_bonding": 3, "is_polar": false, "nearest_neighbours_Å": {"Na–Br": 3.07, "K–Br": 3.18, "Tl–Br": 3.25}, "neighbours": {"K1": "6 Br at 3.18 Å [KBr₆ octahedron, angles 86 to 94°]", "K2": "6 Br (4 at 3.33 and 2 at 3.35 Å) [KBr₆ octahedron, angles 86 to 94°]", "Na": "6 Br (2 at 3.07 and 4 at 3.10 Å) [NaBr₆ octahedron, angles 86 to 94°]", "Tl": "6 Br at 3.25 Å [TlBr₆ octahedron, angles 85 to 95°]", "Br1": "2 Na at 3.10 Å, 3 K (1 at 3.18 and 2 at 3.33 Å) and 1 Tl at 3.25 Å", "Br2": "1 Na at 3.07 Å, 3 K (2 at 3.18 and 1 at 3.35 Å) and 2 Tl at 3.25 Å"}, "lowest_mixture_of_other_formulas": [{"formula": "KBr", "space_group": "Fm-3m", "share_of_atoms": 0.5, "formation_energy_eV_per_atom": -1.979, "structure_is_from": "the Materials Project"}, {"formula": "NaBr", "space_group": "Fm-3m", "share_of_atoms": 0.25, "formation_energy_eV_per_atom": -1.8, "structure_is_from": "the Materials Project"}, {"formula": "TlBr", "space_group": "Pm-3m", "share_of_atoms": 0.25, "formation_energy_eV_per_atom": -0.954, "structure_is_from": "the Materials Project"}], "energy_above_that_mixture_meV_per_atom": 31}, "notes_on_the_results": {"notes": ["Through its 6 Br, Na shares edges with 2 Na and 4 Tl. Through its 6 Br, Tl shares edges with 4 Na and 2 Tl. That count leaves out K.", "No moments survive from a start with parallel spins.", "The band gap is indirect, from the zone-boundary point k = (0, 0, 0.5) to the zone-boundary point k = (0.5, 0, 0). The least direct gap lies at the zone-boundary point k = (0.5, 0, 0). Here k is in the reciprocal axes of the conventional cell."], "on_the_method": {"known_error": "On compounds with a large volume per atom in our tests, it missed measured formation enthalpies by 0.06 eV per atom and volumes by 1.7% on average. Its competing phases and elements may have used any of our builds. Put on one zero, their energies agreed within 0.13 meV per atom in nine of ten, but about one magnetic run in fifty ended in another state."}}, "run_times": {"relaxation_and_ground_state": ["The learned potential PET-MAD, first guess at the structure, which DFT may not use (8 atoms): 17 s on 4 vCPUs (Intel Xeon).", "Our DFT code, r²SCAN+rVV10 single point, 2 runs (8 atoms, 32 k-points): 9 s (spin-polarised) and 9 s on 4 vCPUs (Intel Xeon).", "Our DFT code, r²SCAN+rVV10 relaxation (8 atoms, 32 k-points, 6 steps): 13 s on 4 vCPUs (Intel Xeon).", "Our DFT code, r²SCAN+rVV10 relaxation (8 atoms, 128 k-points, 2 steps): 7 s on 16 vCPUs (Intel Xeon).", "Our DFT code, r²SCAN+rVV10 single point with band energies (8 atoms, 32 k-points, bands at 94 k-points): 5 s on 16 vCPUs (Intel Xeon).", "Our DFT code, r²SCAN+rVV10 single point with band energies (8 atoms, 32 k-points, bands at 10 k-points): 10 s on 4 vCPUs (Intel Xeon).", "Our DFT code, r²SCAN+rVV10+SOC single point with band energies, 2 runs (8 atoms, 32 k-points): 8 s (bands at 12 k-points) and 8 s (with a search for the band edges over many further k-points) on 16 vCPUs (Intel Xeon).", "Together these used 11 vCPU-minutes."]}}